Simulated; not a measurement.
{"formula": "Na4NiF6", "space_group": "R-3c", "property": "band gap", "method": {"name": "HSE06, without phonons or spin–orbit coupling", "program": "dft", "known_error": "In our tests on 44 magnetic insulators of 3d metals, HSE06 missed the measured gap, mostly an edge of absorption, by 0.7 eV on average, and was usually too wide."}, "notes": ["The least direct gap is taken within one spin.", "Excitations within a partly filled d shell can absorb light far below this gap.", "Coordinates of k are in the reciprocal axes of the conventional cell.", "The remaining notes are on the crystal's structure and ground state.", "r²SCAN+U can choose the wrong magnetic order, or give one to a crystal that really has none."], "caution": "The crystal's structure or ground state is in some doubt; see the notes after the results.", "structure": {"cell": {"a": 9.131, "c": 11.009}, "sites": [["Na", "6a", 0, 0, 0.25], ["Na", "18e", 0.3607, 0, 0.25], ["Ni", "6b", 0, 0, 0], ["F", "36f", 0.0326, 0.1912, 0.3943]], "relaxed_in": "r²SCAN+U (U = 2.4 eV on Ni)", "starting_structure": "a calculated one from the Alexandria database"}, "values": {"band_gap_eV": 6.44, "gap_type": "between opposite spins", "valence_top_at": "zone-boundary point k = (0.5, 0.5, 0)", "conduction_bottom_at": "Γ", "least_direct_gap_eV": 6.52, "least_direct_gap_at": "Γ", "sizes_of_the_largest_moments_within_atomic_spheres_μB": {"Ni": 1.74}}, "ground_state": {"method": "r²SCAN+U", "program": "dft", "energy_above_hull_meV_per_atom": 36, "band_gap_eV": 5.35, "magnetic_order": "ferromagnetic", "kind_of_order_is_decided_in_this_method": false}, "notes_on_the_results": {"notes": ["The valence top is in the minority spin, and the conduction bottom in the other.", "The remaining notes are on the crystal's structure and ground state.", "The magnetic order is undecided, since the lowest states are too close to rank with confidence.", "The gap depends on the order: in r²SCAN+U and on the same k-points, another state, with opposed spins and no net moment, has a gap that is 0.09 eV wider."]}, "run_times": {"this_property": ["HSE06 single point with band energies (22 atoms, 3×3×3 k-mesh, bands at 3 k-points, spin-polarised): 36 s on 16 vCPUs (AMD EPYC)."]}}